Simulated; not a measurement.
{"formula": "ScCuIn2", "space_group": "I4/mmm", "property": "plasma frequency and Fermi velocity", "method": {"name": "r²SCAN", "program": "The DFT code and BoltzTraP2 26.3.1", "known_error": "In our tests on 28 metals, its plasma frequencies missed the measured ones by 13% in the median and were mostly too high, most of all in the magnets Fe and FeSn, at 1.7 and 2.6 times the measured."}, "notes": ["BoltzTraP2 interpolated the bands from 335 irreducible k-points. The sums over the Fermi surface are at 300 K, without spin–orbit coupling. The plasma frequency is Drude's, unscreened. All electrons are taken to have one mean free path λ, which isn't calculated. Correlations that make electrons heavier are left out."], "structure": {"cell": {"a": 4.445, "c": 15.712}, "sites": [["Sc", "4e", 0, 0, 0.1372], ["Cu", "4d", 0, 0.5, 0.25], ["In", "4c", 0, 0.5, 0], ["In", "4e", 0, 0, 0.3465]], "relaxed_in": "r²SCAN", "starting_structure": "a calculated one from the Alexandria database"}, "values": {"plasma_frequency_eV": 4.68, "rms_fermi_velocity_1e5_m_per_s": 7.74, "resistivity_times_mean_free_path_1e-16_ohm_m2": 17.9, "lowest_plasma_frequency_eV": 3.28, "highest_plasma_frequency_eV": 5.24, "resistivity_times_mean_free_path_along_best_axis_1e-16_ohm_m2": 14.6, "resistivity_times_mean_free_path_along_worst_axis_1e-16_ohm_m2": 32.3}, "ground_state": {"method": "r²SCAN", "program": "dft", "energy_above_hull_meV_per_atom": 11, "magnetic_order": "none"}, "notes_on_the_results": {"notes": ["The plasma frequency is 5.24 eV in the ab plane and 3.28 along c, with a root mean square of 4.68. On their own k-mesh, these sums have 0.27 states per eV and atom at the Fermi level.", "The resistivity times λ is 14.6 × 10⁻¹⁶ Ω m² in the ab plane and 32.3 along c, with a harmonic mean of 17.9."]}, "run_times": {"this_property": ["r²SCAN single point with band energies (8 atoms, 400 k-points, bands at 60 k-points): 14 s on 4 vCPUs (AMD EPYC).", "r²SCAN single point with band energies, 4 runs (8 atoms, 400 k-points): from 8 s (bands at 161 k-points) to 18 s (bands at 320 k-points) on 16 vCPUs (AMD EPYC), summing to 54 s.", "BoltzTraP2, band interpolation and Boltzmann transport, 3 runs (8 atoms, 6 bands): from 6 s (60 irreducible k-points) to 7 s (335 irreducible k-points) on 4 vCPUs (AMD EPYC), summing to 20 s.", "Together these used 17 vCPU-minutes."]}}